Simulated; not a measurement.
{"material": "amorphous Hf₆₅Lu₁₅Al₁₂Ta₈ oxide", "family": "amorphous high-κ oxides", "design": {"base": "Hf", "second": "Al", "second_percent": 12, "third": "Ta", "third_percent": 8, "fourth": "Lu", "fourth_percent": 15, "nitrogen": 0}, "nominal_atomic_percent": {"Al": 4.13, "Hf": 22.38, "Lu": 5.16, "O": 65.58, "Ta": 2.75}, "method": "One cell of this glass, which learned potentials quenched from the melt and DFT then relaxed. One cell's values scatter about the glass's. Springs kept the hot anions from pairing. So fast a quench leaves more disorder than a real glass has, and the composition may really crystallise or unmix. VASP then calculated the cells in r²SCAN+rVV10 at one k-point, without spin. A cell counts as relaxed if no force is over 0.15 eV/Å. A learned potential proposes how the ions follow a strain or a field, and directions in which it slides are pinned. That can leave one cell's modulus a fifth too high. The moduli are Voigt's averages, an upper bound. Neighbours are counted within 1.32 times the cation's usual distance to its three nearest anions, and their means are over the cations. The mean bond length averages each kind of bond's median. The formation energy is from the elements' crystals and molecules, whose runs had their own cutoff and k-meshes, with no correction. The electrons' responses are plain r²SCAN's. The spectrum is of independent electrons on a finer mesh, with the empty bands raised by HSE06's shift. Tauc's line is fitted where α is 30,000 to 200,000 per cm, and no gap is given where it ends well below the cells' lowest transitions. The index is at 633 nm, from ε∞ in a finite field, with that spectrum's dispersion.", "check_against_measurements": {"summary": "Against measurements on dense films and bulk glasses of oxides and oxynitrides, this method's mean error, and its root-mean-square error in a change, were: density 1% low and 5% (45 cases); Young's modulus 18% low and 21% (29 cases); index 1% high and 3% (34 cases); dielectric constant κ 3% low and 37% (76 cases); Tauc gap 13% low and 23% (31 cases, and 1 with no value). Over amorphous materials of all sorts, they were 1% high and 2% for 50 bond lengths, and 1% high and 13% for 53 coordination numbers. No formation energy or thermal conductivity was compared.", "properties": {"density": {"bar": "met", "least_change_taken_as_resolved": "12%"}, "Young's modulus": {"bar": "missed, with an error in a change of 21% (23% among films), against a bar of 11% and 64% for predicting no change", "least_change_taken_as_resolved": "26%"}, "refractive index": {"bar": "missed, with an error in a change of 4.1% among films, against a bar of 3.5% and 19% for predicting no change", "least_change_taken_as_resolved": "7%"}, "dielectric constant κ": {"bar": "missed, with an error in a change of 37% (45% among films), against a bar of 15% and 90% for predicting no change", "least_change_taken_as_resolved": "57%"}, "Tauc gap": {"bar": "missed, with an error in a change of 23%, against a bar of 9% and 39% for predicting no change", "least_change_taken_as_resolved": "26%"}, "mean bond length": {"bar": "missed, with an error in a change of 2.7% among films, against a bar of 2% and 22% for predicting no change", "least_change_taken_as_resolved": "4%"}, "mean coordination number": {"bar": "missed, with an error in a change of 13% (15% among films), against a bar of 10% and 69% for predicting no change", "least_change_taken_as_resolved": "17%"}}}, "atoms_in_the_cell": {"Al": 4, "Hf": 23, "Lu": 6, "O": 66, "Ta": 2}, "density_g_per_cm3": 9.057, "youngs_modulus_gpa": 150.613, "mean_coordination": 6.286, "mean_bond_length_angstrom": 2.105, "formation_energy_ev_per_atom": -3.662, "static_dielectric_constant": 16.718, "refractive_index": 2.065, "tauc_gap_ev": 5.21, "bulk_modulus_gpa": 133.146, "shear_modulus_gpa": 57.421, "electronic_dielectric_constant": 4.14, "hse06_gap_between_levels_at_gamma_ev": 4.581, "failures": [], "structure_from_the_learned_potential": {"cubic_cell_side_angstrom": 10.742, "positions_angstrom": {"Al": [[9.946, 2.219, 9.441], [5.29, 3.498, 6.157], [10.583, 10.563, 3.481], [0.192, 7.552, 0.444]], "Hf": [[9.422, 4.851, 0.747], [5.126, 7.061, 3.248], [1.098, 8.779, 8.248], [1.639, 5.716, 2.426], [8.828, 9.424, 5.911], [9.371, 7.459, 3.175], [5.181, 0.251, 5.517], [7.676, 3.829, 3.545], [6.898, 9.939, 3.065], [10.094, 1.875, 5.806], [0.904, 6.69, 5.779], [3.538, 7.397, 10.197], [7.116, 4.617, 8.897], [8.854, 7.49, 8.577], [2.283, 3.821, 5.309], [4.407, 2.229, 2.884], [7.238, 1.12, 7.96], [0.45, 2.375, 2.046], [3.545, 5.264, 8.01], [4.296, 10.538, 8.926], [2.014, 10.413, 5.618], [6.719, 7.822, 0.252], [9.518, 10.197, 0.282]], "Lu": [[10.741, 4.855, 8.27], [6.59, 1.514, 0.572], [7.804, 5.955, 5.762], [3.174, 10.292, 2.361], [2.567, 3.093, 10.724], [2.077, 1.919, 7.897]], "O": [[8.884, 3.112, 4.944], [1.971, 4.032, 8.838], [5.843, 9.99, 7.462], [2.831, 9.195, 9.385], [3.586, 0.595, 4.214], [4.623, 7.252, 7.892], [10.575, 2.481, 7.81], [3.309, 1.407, 9.575], [3.572, 3.418, 6.986], [1.501, 9.869, 3.592], [4.168, 5.312, 10.035], [10.407, 6.269, 1.762], [3.582, 0.412, 6.987], [1.535, 1.952, 5.767], [8.238, 8.792, 10.12], [6.615, 4.224, 5.205], [3.911, 3.854, 1.567], [7.737, 10.627, 1.37], [10.623, 1.604, 3.805], [5.97, 0.778, 9.485], [6.145, 3.531, 10.374], [1.24, 10.654, 7.617], [5.997, 5.295, 2.829], [6.092, 0.986, 3.796], [8.984, 9.608, 3.715], [0.668, 6.865, 3.808], [10.611, 10.502, 5.398], [5.609, 4.719, 7.572], [2.256, 6.772, 8.769], [1.498, 3.971, 3.469], [6.801, 9.601, 5.13], [0.202, 8.99, 10.073], [9.676, 9.154, 7.722], [5.037, 6.758, 1.055], [4.808, 0.791, 1.463], [4.995, 9.088, 2.798], [0.953, 4.252, 1.003], [7.503, 5.441, 0.699], [5.86, 1.835, 6.576], [4.208, 9.081, 5.581], [8.527, 0.653, 6.485], [5.896, 6.939, 5.154], [7.517, 7.896, 6.967], [2.431, 1.73, 1.995], [7.313, 7.931, 2.352], [8.748, 0.945, 9.698], [0.469, 4.656, 6.12], [9.334, 3.86, 9.772], [10.029, 6.419, 10.04], [8.504, 5.654, 3.67], [1.979, 7.232, 0.818], [3.322, 6.401, 3.242], [5.149, 8.846, 10.275], [8.604, 5.517, 7.712], [0.532, 1.993, 10.569], [7.729, 2.943, 8.053], [9.458, 7.516, 5.256], [0.009, 6.953, 7.61], [4.199, 3.314, 4.598], [6.272, 3.024, 2.145], [2.737, 5.741, 6.093], [9.212, 3.302, 2.007], [1.687, 8.497, 6.245], [10.535, 0.39, 1.733], [7.006, 6.692, 9.366], [9.986, 8.6, 1.567]], "Ta": [[5.514, 4.765, 1.02], [5.531, 8.196, 6.602]]}}, "structure_relaxed_by_dft": {"cubic_cell_side_angstrom": 10.699, "positions_angstrom": {"Al": [[9.868, 2.223, 9.388], [5.259, 3.481, 6.12], [10.539, 10.503, 3.488], [0.199, 7.527, 0.45]], "Hf": [[9.377, 4.838, 0.758], [5.106, 7.033, 3.261], [1.093, 8.762, 8.21], [1.636, 5.685, 2.403], [8.792, 9.388, 5.89], [9.338, 7.426, 3.162], [5.169, 0.24, 5.484], [7.616, 3.811, 3.502], [6.875, 9.905, 3.047], [10.027, 1.893, 5.79], [0.892, 6.685, 5.758], [3.547, 7.369, 10.153], [7.096, 4.616, 8.857], [8.817, 7.489, 8.554], [2.265, 3.823, 5.277], [4.365, 2.207, 2.87], [7.204, 1.124, 7.918], [0.4, 2.353, 2.058], [3.542, 5.241, 7.97], [4.287, 10.47, 8.886], [2.019, 10.37, 5.585], [6.711, 7.759, 0.266], [9.512, 10.184, 0.277]], "Lu": [[0.05, 4.884, 8.304], [6.614, 1.516, 0.557], [7.82, 5.876, 5.745], [3.149, 10.218, 2.282], [2.533, 3.018, 0.018], [2.071, 1.914, 7.857]], "O": [[8.868, 3.185, 4.936], [2.008, 3.993, 8.836], [5.844, 9.943, 7.429], [2.811, 9.141, 9.359], [3.58, 0.577, 4.176], [4.579, 7.242, 7.896], [10.536, 2.487, 7.78], [3.264, 1.344, 9.561], [3.56, 3.401, 6.948], [1.499, 9.814, 3.589], [4.246, 5.303, 9.985], [10.373, 6.253, 1.755], [3.575, 0.395, 6.951], [1.516, 1.955, 5.715], [8.221, 8.758, 10.118], [6.572, 4.184, 5.159], [3.845, 3.875, 1.577], [7.765, 10.605, 1.388], [10.502, 1.588, 3.794], [5.921, 0.804, 9.43], [6.158, 3.518, 10.329], [1.228, 10.625, 7.579], [5.985, 5.286, 2.806], [6.091, 1.0, 3.78], [8.945, 9.567, 3.708], [0.684, 6.831, 3.786], [10.577, 10.448, 5.386], [5.604, 4.721, 7.507], [2.222, 6.687, 8.763], [1.45, 3.936, 3.447], [6.767, 9.537, 5.099], [0.21, 8.952, 10.037], [9.622, 9.172, 7.715], [4.989, 6.754, 1.074], [4.813, 0.772, 1.45], [4.976, 9.053, 2.799], [0.886, 4.214, 0.986], [7.456, 5.475, 0.674], [5.818, 1.828, 6.549], [4.201, 9.023, 5.549], [8.462, 0.661, 6.411], [5.897, 6.875, 5.145], [7.513, 7.864, 6.93], [2.409, 1.714, 1.984], [7.279, 7.895, 2.353], [8.667, 0.955, 9.659], [0.484, 4.664, 6.12], [9.277, 3.858, 9.739], [9.991, 6.394, 10.014], [8.479, 5.623, 3.61], [1.978, 7.209, 0.824], [3.308, 6.339, 3.253], [5.142, 8.817, 10.24], [8.609, 5.497, 7.709], [0.476, 1.94, 10.526], [7.711, 2.946, 7.992], [9.45, 7.474, 5.24], [0.0, 6.974, 7.586], [4.173, 3.307, 4.562], [6.203, 3.019, 2.123], [2.74, 5.729, 6.076], [9.109, 3.238, 1.96], [1.717, 8.46, 6.232], [10.554, 0.351, 1.747], [6.971, 6.689, 9.292], [9.936, 8.571, 1.558]], "Ta": [[5.469, 4.751, 1.0], [5.524, 8.143, 6.578]]}}, "run_times": ["melt and quench on the learned potential PET-MAD-S 1.6 (with VASP's single points, to correct its pressure), 6 runs (99 to 101 atoms): 9,806 to 13,477 s each on 4 vCPUs (AMD EPYC).", "r²SCAN+rVV10 relaxation in VASP, 6 runs (99 to 101 atoms): 978 to 4,773 s each on 16 vCPUs (AMD EPYC, Intel Xeon).", "r²SCAN response to a field in VASP, 4 runs (99 to 101 atoms): 2,357 to 3,168 s each on 16 vCPUs (AMD EPYC).", "r²SCAN+rVV10 force constants in VASP, 4 runs (99 to 101 atoms): 610 to 1,443 s each on 16 vCPUs (AMD EPYC).", "r²SCAN+rVV10 elastic constants in VASP, 6 runs (99 to 101 atoms): 1,210 to 2,016 s each on 16 vCPUs (AMD EPYC, Intel Xeon).", "HSE06 levels in VASP, 4 runs (99 to 101 atoms): 307 to 602 s each on 16 vCPUs (AMD EPYC).", "r²SCAN optical spectrum in VASP, 4 runs (99 to 101 atoms): 913 to 1,335 s each on 16 vCPUs (AMD EPYC)."]}